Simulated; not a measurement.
{"series": "Core levels after a step on α-cristobalite SiO₂(101) with 4.9 single silanols per nm²: first HfL₄ binds at O–H and loses L as HL; and in this step the grafted group loses L as HL to another O–H", "what_changes": "the ligand L", "about": "These values are gathered from the members' own records, and the series may have further members that aren't given here. A pair of members is compared in the methods that have both. The methods disagree on it if two put it in opposite orders, each by more than any stated margin, and it's otherwise too close to tell if one is within that margin. Signs are counted likewise. A percentage is null where the mean size is within the margin. Agreement between methods doesn't show that they're right.", "quantities": [{"quantity": "Hf 4f7/2 binding energy from the clean face's vacuum level, in eV", "methods_and_checks": ["Plane-wave PAW DFT in VASP 6.6.1, as the difference of total energies with and without a core hole, corrected on a surface for the hole's periodic images. Each functional takes the same structure, which r²SCAN+rVV10 in our DFT code relaxed, mostly from a learned potential's proposal. Each element's binding energies are tied to one measured line, so the functionals' agreement on their size shows little, and it's their changes between members that test them. The runs have a frozen core, and on our test molecules r²SCAN's 2p shifts of Al, Si, P and S were on average 6 to 7% larger than all-electron PySCF's, by up to 0.6 eV, and some metals' were off by as large a share or more. A small shift whose initial- and final-state parts nearly cancel can be off by a larger one. A member with unlike atoms of an element gives the sort that its note names. Unless the quantity names an element, that atom can be of another element from one member to the next, as the one that binds comes first. Outside metals each face has its own zero, its vacuum level, so a change of binding energy between faces includes that of their potentials, and spectra wouldn't show it as it stands. Members can differ in their site and coverage, and their own records have the known errors."], "members": [{"member": "Cl", "note": "4f7/2 of Hf in Cl2Hf, bonded to 2 Cl, and to 2 O of the surface; its sort is unchecked against measurements", "r²SCAN": 23.29, "HSE06": 23.32, "PBEsol": 22.91}, {"member": "NEtMe", "note": "4f7/2 of Hf in C6H16HfN2, bonded to 2 N, and to 2 O of the surface; its sort is unchecked against measurements", "r²SCAN": 21.77, "HSE06": 21.78, "PBEsol": 21.46}], "agreement": {"margin": 0.1, "all methods": {"on_each_member's_sign": {"agree": 2, "disagree": 0}, "on_each_pair's_order": {"agree": 1, "disagree": 0}}, "HSE06 against r²SCAN": {"on_each_member's_sign": {"agree": 2, "disagree": 0}, "on_each_pair's_order": {"agree": 1, "disagree": 0}, "mean_difference": 0.02, "mean_absolute_difference_as_percent_of_the_mean_size": 0.1, "mean_absolute_difference_in_changes_between_members_as_percent_of_their_mean_size": 1.3}, "PBEsol against r²SCAN": {"on_each_member's_sign": {"agree": 2, "disagree": 0}, "on_each_pair's_order": {"agree": 1, "disagree": 0}, "mean_difference": -0.345, "mean_absolute_difference_as_percent_of_the_mean_size": 1.5, "mean_absolute_difference_in_changes_between_members_as_percent_of_their_mean_size": 4.6}}}, {"quantity": "shift from the substrate's own line, of a surface atom that the species has changed, in eV", "methods_and_checks": ["Plane-wave PAW DFT in VASP 6.6.1, as the difference of total energies with and without a core hole, corrected on a surface for the hole's periodic images. Each functional takes the same structure, which r²SCAN+rVV10 in our DFT code relaxed, mostly from a learned potential's proposal. Each element's binding energies are tied to one measured line, so the functionals' agreement on their size shows little, and it's their changes between members that test them. The runs have a frozen core, and on our test molecules r²SCAN's 2p shifts of Al, Si, P and S were on average 6 to 7% larger than all-electron PySCF's, by up to 0.6 eV, and some metals' were off by as large a share or more. A small shift whose initial- and final-state parts nearly cancel can be off by a larger one. A member with unlike atoms of an element gives the sort that its note names. Unless the quantity names an element, that atom can be of another element from one member to the next, as the one that binds comes first. Outside metals each face has its own zero, its vacuum level, so a change of binding energy between faces includes that of their potentials, and spectra wouldn't show it as it stands. Members can differ in their site and coverage, and their own records have the known errors."], "members": [{"member": "Cl", "note": "1s of surface O bonded to Si, and to Hf of the species; its sort is unchecked against measurements", "r²SCAN": -0.44, "HSE06": -0.42, "PBEsol": -0.38}, {"member": "NEtMe", "note": "1s of surface O bonded to Si, and to Hf of the species; its sort is unchecked against measurements", "r²SCAN": -1.01, "HSE06": -0.99, "PBEsol": -0.94}], "agreement": {"margin": 0.1, "all methods": {"on_each_member's_sign": {"agree": 2, "disagree": 0}, "on_each_pair's_order": {"agree": 1, "disagree": 0}}, "HSE06 against r²SCAN": {"on_each_member's_sign": {"agree": 2, "disagree": 0}, "on_each_pair's_order": {"agree": 1, "disagree": 0}, "mean_difference": 0.02, "mean_absolute_difference_as_percent_of_the_mean_size": 2.8, "mean_absolute_difference_in_changes_between_members_as_percent_of_their_mean_size": 0.0}, "PBEsol against r²SCAN": {"on_each_member's_sign": {"agree": 2, "disagree": 0}, "on_each_pair's_order": {"agree": 1, "disagree": 0}, "mean_difference": 0.065, "mean_absolute_difference_as_percent_of_the_mean_size": 9.0, "mean_absolute_difference_in_changes_between_members_as_percent_of_their_mean_size": 1.8}}}]}